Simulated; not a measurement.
{"formula": "NaLiMoF6", "space_group": "C2/c", "property": "a calculation that gave no result", "of": {"calculation": "magnetocrystalline anisotropy", "settings": {"functional": "r2SCAN", "self-consistent": false}}, "method": {"name": "magnetocrystalline anisotropy, for the crystal as relaxed in r²SCAN+U (U = 2.7 eV on Mo)", "program": "dft"}, "notes": ["The remaining notes are on the crystal's structure and ground state.", "The gap in r²SCAN+U may be too narrow, but a U on Mo or W can also open a gap in a crystal that is really a metal.", "r²SCAN+U can choose the wrong magnetic order, or give one to a crystal that really has none.", "With a U, an order of the d orbitals can distort a crystal far more than it really does."], "caution": "The crystal's structure or ground state is in some doubt; see the notes after the results.", "structure": {"cell": {"a": 5.318, "b": 8.945, "c": 9.678, "beta": 90.12}, "sites": [["Na", "4a", 0, 0, 0], ["Li", "4e", 0, 0.322, 0.25], ["Mo", "4e", 0, 0.6643, 0.25], ["F", "8f", 0.144, 0.4991, 0.8582], ["F", "8f", 0.17, 0.1866, 0.8619], ["F", "8f", 0.1792, 0.1726, 0.3594]], "relaxed_in": "r²SCAN+U (U = 2.7 eV on Mo)", "starting_structure": "a calculated one from the Alexandria database"}, "ground_state": {"method": "r²SCAN+U", "program": "dft", "energy_above_hull_meV_per_atom": 14, "magnetic_order": "ferromagnetic", "kind_of_order_is_decided_in_this_method": false}, "notes_on_the_results": {"notes": ["The anisotropy is not settled, since second variation couldn't be solved, and self-consistent runs alone aren't made for an order of so low a symmetry. The finest k-mesh has 75 points, with a smearing of 0.05 eV.", "The remaining notes are on the crystal's structure and ground state.", "The crystal's relaxation began in space group P-31c with 18 atoms in the primitive cell, and didn't keep that symmetry.", "The magnetic order is undecided, since the lowest states are too close to rank with confidence."]}, "run_times": {"this_calculation": ["r²SCAN single point with force-theorem magnetic anisotropy, stopped by an error (18 atoms, 42 k-points, spin-polarised): 36 s on 16 vCPUs (Intel Xeon).", "r²SCAN single point (18 atoms, 42 k-points, spin-polarised): 36 s on 4 vCPUs (Intel Xeon).", "r²SCAN single point (18 atoms, 75 k-points, spin-polarised): 19 s on 16 vCPUs (Intel Xeon).", "pymatgen, Ewald sums of magnetic dipoles: 1 s on 4 vCPUs (AMD EPYC).", "Together these used 17 vCPU-minutes."]}}